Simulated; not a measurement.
{"formula": "MoP", "space_group": "Pnma", "property": "Bader charges", "method": {"name": "r²SCAN, with Bader's analysis of the density", "program": "our DFT code", "known_error": "In our tests on over 100 crystals, our DFT code's and VASP's mean charges of an element differed by 0.01 e in the median, and by about 0.3 e at most, in perchlorates, where our DFT code's match a calculation with all the electrons."}, "notes": ["A Bader charge is not an oxidation state: in a salt it's usually smaller, and in an alloy it also counts how the atoms share the space.", "Our own script averages the atoms' charges, and gives any maximum of the density on a bond between two like atoms of a non-metal or metalloid to those atoms.", "Electrons between the atoms, as in an electride, count as an atom's unless the density has a maximum there."], "values": {"mean_charges_e": {"Mo": 0.83, "P": -0.83}, "mean_basin_volumes_Å3": {"Mo": 13.4, "P": 15.7}}, "structure": {"cell": {"a": 5.721, "b": 3.251, "c": 6.246}, "sites": [["Mo", "4c", 0.0126, 0.25, 0.1888], ["P", "4c", 0.1862, 0.25, 0.5664]], "relaxed_in": "r²SCAN", "starting_structure": "a calculated one from the Alexandria database"}, "ground_state": {"method": "r²SCAN", "program": "our DFT code", "energy_above_hull_meV_per_atom": 99, "magnetic_order": "none"}, "notes_on_the_results": {"notes": ["The remaining notes are on the crystal's structure and ground state.", "The crystal lies 99 meV per atom above another structure of this formula, a measured one (COD 1539074) in space group P-6m2."]}, "run_times": {"this_property": ["Our DFT code, r²SCAN single point with Bader charges (8 atoms, 792 k-points): 24 s on 4 vCPUs (AMD EPYC)."]}}